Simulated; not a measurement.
{"formula": "Na3Cr2ZrS6", "space_group": "C2/m", "property": "band gap", "method": {"name": "HSE06, without phonons or spin–orbit coupling", "program": "The DFT code, with its own PAW data", "known_error": "In our tests on 44 magnetic insulators of 3d metals, HSE06 missed the measured gap, mostly an edge of absorption, by 0.7 eV on average, and was usually too wide."}, "notes": ["HSE06 can open a false gap in a magnetic chalcogenide, pnictide or intermetallic compound of V, Cr, Fe, Co or Ni that is really a metal, or make a real gap far too wide: in one of our tests three times the measured one.", "The remaining notes are on the crystal's structure and ground state.", "Without a U, r²SCAN can turn an insulating sulfide or selenide with moments into a metal, as r²SCAN did GaV₄S₈ in our tests, though most such metals had no gap in HSE06 either.", "r²SCAN can give a metal moments that are too large, or that the real one lacks, and can choose the wrong order.", "r²SCAN puts the magnetic metals Cr, Fe and Co too low in energy beside many of their compounds, so this crystal's energy above the hull may be too high."], "values": {"band_gap_eV": 0.63, "gap_type": null, "least_direct_gap_eV": null}, "structure": {"cell": {"a": 6.308, "b": 11.047, "c": 6.868, "beta": 107.43}, "sites": [["Na", "2a", 0, 0, 0], ["Na", "4g", 0, 0.3348, 0], ["Cr", "4h", 0, 0.1689, 0.5], ["Zr", "2d", 0, 0.5, 0.5], ["S", "4i", 0.229, 0, 0.7101], ["S", "8j", 0.2463, 0.3301, 0.7113]], "relaxed_in": "r²SCAN", "starting_structure": "a calculated one from the Alexandria database"}, "ground_state": {"method": "r²SCAN", "program": "dft", "energy_above_hull_meV_per_atom": 34, "band_gap_eV": 0.0, "magnetic_order": "antiferromagnetic"}, "notes_on_the_results": {"notes": ["The band edges were sought over the whole zone, but the least direct gap wasn't.", "HSE06's state is the lowest that the DFT code found in a search among other orbitals, spin states and valences, in the ground state's cell and magnetic order.", "It lies 9.0 meV per atom below the state that HSE06 reaches without a search, which has no gap.", "Atoms of Cr whose moments are alike in size in r²SCAN, at about 3.08 μB, have from 3.03 to 3.50 μB in it.", "Its electrons have less symmetry than the structure, which wasn't relaxed in that state.", "A distortion would probably widen the gap.", "The search can miss a lower state, and doesn't try orders of the charges or orbitals that need a larger cell.", "The gap is from a k-mesh of 40 points, and changes by under 1% on one of 126.", "The structure was relaxed as a metal's, since r²SCAN leaves it no gap.", "The remaining notes are on the crystal's structure and ground state.", "The ground state's Fermi level lies about 0.2 eV above a gap of about 1.5 eV, with 2 electrons between them for every 24 atoms."]}, "run_times": {"this_property": ["HSE06 single point (24 atoms, 40 k-points, spin-polarised): 68 s on 16 vCPUs (Intel Xeon).", "HSE06 search for a lower state of the electrons (24 atoms, 40 k-points, spin-polarised): 17 min on 16 vCPUs (Intel Xeon).", "HSE06 single point with a search for the band edges (24 atoms, 40 k-points, spin-polarised): 2.0 min on 16 vCPUs (Intel Xeon).", "HSE06 single point with a search for the band edges, on a denser k-mesh (24 atoms, 126 k-points, spin-polarised): 4.0 min on 16 vCPUs (Intel Xeon).", "Together these used 6.4 vCPU-hours."]}}